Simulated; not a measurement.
{"formula": "LaNbO4", "space_group": "C2/c", "property": "point defect", "of": {"defect": "Zr on La's site"}, "method": {"name": "HSE06 supercell at one k-point, with the atoms held where r²SCAN left them after a search in PBEsol, and corrected for its size", "program": "VASP 6.6.1, with our DFT code for the band gap and the permittivities, and pydefect 0.10.1 for the correction", "known_error": "Twenty donors' levels were 0.13 eV from measured ones on average, but the eight deeper than 0.1 eV were 0.3 off and the worst 1.2."}, "notes": ["Charges from +1 to −3 were calculated, in a supercell of 60 atoms whose images lie 10.3 Å apart. There, at one mean-value k-point, away from Γ, VASP relaxed 18 defect structures with PBEsol, and then, with r²SCAN, the best at each charge that the defect held. A relaxation stops, often at its first step in the second functional, once it is predicted to gain under 4 meV more in the first or 8 meV in the second, and that gain is counted. One that runs out of steps may have up to 50 meV left. The size correction (after Kumagai and Oba) uses a static permittivity of 14 to 41 by axis.", "The remaining notes are on the crystal's structure and ground state.", "In a wide-gap oxide of Ti, V, Nb, Ta, Mo or W, the gap in r²SCAN is typically 0 to 15% below the measured edge of absorption, by our tests."], "caution": "Some of these results are doubtful; see the notes after them.", "values": {"stable_charges": null, "transition_levels": null}, "structure": {"cell": {"a": 7.401, "b": 11.563, "c": 5.241, "beta": 131.53}, "sites": [["La", "4e", 0, 0.1287, 0.25], ["Nb", "4e", 0, 0.6069, 0.25], ["O", "8f", 0.1497, 0.2949, 0.6602], ["O", "8f", 0.2386, 0.4665, 0.179]], "relaxed_in": "r²SCAN", "starting_structure": "a measured one from the Crystallography Open Database"}, "ground_state": {"method": "r²SCAN", "program": "our DFT code", "energy_above_hull_meV_per_atom": 0, "magnetic_order": "none"}, "notes_on_the_results": {"notes": ["VASP then ran HSE06 on four of the defect's structures and on the perfect cell, with the atoms held. Those are the states that were stable in r²SCAN or might become so, and the hybrid hasn't tested any other charge. The valence-band top is the perfect cell's highest level, moved by r²SCAN's step from its k-point to the true top, and the gap of 5.4 eV is HSE06's by our DFT code.", "Its levels in HSE06 aren't settled, since not every run finished soundly.", "Counting from the valence-band top, the study from r²SCAN's energies, in the same gap, has (+1/0) at 4.31 eV; (0/−1) unsettled at 4.72 eV. That study's energy at a charge of 0 isn't plain r²SCAN's, whose self-interaction tends to spread a carrier. The trapped electron's energy is taken from its orbital, as calculated in the same structure without that carrier. Not all of that study's levels are settled.", "These further numbers aren't settled. By HSE06's own states, at +1, 0 and −1, (+1/0) lies 0.94 eV below the conduction-band bottom, and (0/−1) lies 0.83 eV below the conduction-band bottom.", "Places off the site weren't searched at a charge of +1, and so small an ion may lie lower at one."]}, "run_times": {"this_property": ["Our DFT code, r²SCAN single point (12 atoms, 60 k-points): 9 s on 4 vCPUs (AMD EPYC).", "Our DFT code, HSE06 single point with band energies (12 atoms, 32 k-points, bands at 6 k-points): 83 s on 16 vCPUs (AMD EPYC).", "Our DFT code, r²SCAN single point with band energies (12 atoms, 128 k-points, bands at 4 k-points): 12 s on 4 vCPUs (AMD EPYC).", "Our DFT code, r²SCAN DFPT Γ-point phonons, permittivity and Born charges with their ground state (12 atoms, 60 k-points, further k-points of its own for the field's response): 13 s on 16 vCPUs (AMD EPYC).", "Our DFT code, r²SCAN DFPT Γ-point phonons with their ground state (12 atoms, 224 k-points): 48 s on 16 vCPUs (Intel Xeon).", "pydefect, finite-size charge corrections, 30 runs: 2 to 4 s each on 4 vCPUs, summing to 69 s.", "Its runs, timed or not, include those on the perfect crystal, and the semilocal search for the defect's structures."]}}